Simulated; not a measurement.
{"formula": "Cd3TeS2", "space_group": "Fdd2", "property": "point defect", "of": {"defect": "interstitial H"}, "method": {"name": "DD-RSH-CAM supercell at one k-point, with the atoms held where r²SCAN+rVV10 left them after a search in PBEsol, and corrected for its size", "program": "VASP 6.6.1, with our DFT code for the band gap and the permittivities, and pydefect 0.10.1 for the correction", "known_error": "Hydrogen's levels were 0.13 eV from measured ones on average in eight semiconductors."}, "notes": ["Charges from +1 to −1 were calculated, in a supercell of 72 atoms whose images lie 12.1 Å apart. There, at one mean-value k-point, away from Γ, VASP relaxed twelve defect structures with PBEsol, and then, with r²SCAN+rVV10, the best at each charge that the defect held. A relaxation stops, often at its first step in the second functional, once it is predicted to gain under 4 meV more in the first or 8 meV in the second, and that gain is counted. One that runs out of steps may have up to 50 meV left. The size correction (after Kumagai and Oba) uses a static permittivity of 9.8 to 9.9 by axis.", "Only its likeliest places were calculated, so a lower one may have been missed. Only the nearest neighbours are listed, so longer bonds may be left out.", "The remaining notes are on the crystal's structure and ground state.", "Without spin–orbit coupling, a narrow gap in r²SCAN+rVV10 of a compound of Sb, Te, Hg or Tl can be too wide as well as too narrow."], "values": {"host_band_gap_eV": 2.1, "stable_charges": [1, -1], "transition_levels": [{"charges": "+1/-1", "above_valence_band_eV": 1.88, "below_conduction_band_eV": 0.21}]}, "structure": {"cell": {"a": 8.579, "b": 25.74, "c": 12.114}, "sites": [["Cd", "16b", 0.0005, 0.2406, 0], ["Cd", "16b", 0.0184, 0.4186, 0.5164], ["Cd", "16b", 0.0182, 0.0783, 0.511], ["Te", "16b", 0.0017, 0.3295, 0.1331], ["S", "8a", 0, 0, 0.1355], ["S", "8a", 0, 0, 0.6361], ["S", "16b", 0.0006, 0.164, 0.1334]], "relaxed_in": "r²SCAN+rVV10", "starting_structure": "a calculated one from the Alexandria database"}, "ground_state": {"method": "r²SCAN+rVV10", "program": "our DFT code", "energy_above_hull_meV_per_atom": 23, "magnetic_order": "none"}, "notes_on_the_results": {"notes": ["VASP then ran DD-RSH-CAM on three of the defect's structures and on the perfect cell, with the atoms held. Those are the states that were stable in r²SCAN or might become so, and the hybrid hasn't tested any other charge. The valence-band top is the perfect cell's highest level, moved by r²SCAN's step from its k-point to the true top, and the gap of 2.1 eV is DD-RSH-CAM's by our DFT code. These values leave out spin–orbit coupling, which narrows the ground state's gap by 0.10 eV. DD-RSH-CAM's share of exact exchange falls from 100% at short range to 16% at long range, which is the inverse of the crystal's electronic permittivity, and is half way between at 0.4 Å.", "As the Fermi level rises through the gap, the defect's charge goes from +1 to −1. (+1/−1) lies 1.88 eV above the valence-band top and 0.21 eV below the conduction-band bottom. It takes more than one electron at once (negative U), and there the charge 0 lies 0.19 eV higher by a hydrogen-like estimate.", "Counting from the valence-band top, the study from r²SCAN+rVV10's energies, in HSE06's gap of 1.7 eV, has (+1/−1) at 1.46 eV. That puts (+1/−1) 0.21 eV below HSE06's conduction-band bottom.", "At a charge of +1, it has 1 S at 1.35 Å, and one Cd atom has moved 0.8 Å away from it. At a charge of −1, it has 2 Cd at 1.83 to 2.19 Å."]}, "run_times": {"this_property": ["Our DFT code, r²SCAN DFPT permittivity and Born charges with their ground state (24 atoms, 48 k-points, further k-points of its own for the field's response): 3.5 min on 16 vCPUs (AMD EPYC).", "Our DFT code, RPA@r²SCAN dielectric matrix at one q-point with its ground state (24 atoms, 2 k-points, 2,790 empty bands, 100 eV screening cutoff): 2.2 min on 16 vCPUs (AMD EPYC).", "Our DFT code, DD-RSH-CAM single point (24 atoms, 32 k-points): 7.9 min on 32 vCPUs (AMD EPYC).", "Our DFT code, r²SCAN single point (24 atoms, 15 k-points): 34 s on 4 vCPUs (AMD EPYC).", "Our DFT code, r²SCAN single point (24 atoms, 75 k-points): 25 s on 16 vCPUs (AMD EPYC).", "Our DFT code, r²SCAN single point with band energies (24 atoms, 15 k-points, bands at 33 k-points): 31 s on 16 vCPUs (AMD EPYC).", "Our DFT code, r²SCAN single point with band energies (24 atoms, 15 k-points, bands at 4 k-points): 37 s on 4 vCPUs (AMD EPYC).", "Our DFT code, HSE06 single point (24 atoms, 32 k-points): 5.4 min on 32 vCPUs (AMD EPYC).", "Our DFT code, r²SCAN single point with band energies (24 atoms, 32 k-points, bands at 4 k-points): 42 s on 4 vCPUs (AMD EPYC).", "Our DFT code, r²SCAN DFPT Γ-point phonons, permittivity and Born charges with their ground state (24 atoms, 48 k-points, further k-points of its own for the field's response): 7.0 min on 16 vCPUs (AMD EPYC).", "pydefect, finite-size charge corrections, 17 runs: 2 to 3 s each on 4 vCPUs, summing to 39 s.", "Its runs, timed or not, include those on the perfect crystal, and the semilocal search for the defect's structures."]}}